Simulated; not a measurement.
{"material": "amorphous SiO₂/largely crystalline HfO₂ with an oxide layer of 50% La and 50% Ra", "family": "dipole layers between amorphous silica and largely crystalline hafnia", "design": {"dopant": "La", "codopant": "Ra", "share": 50}, "added_cations_1e14_per_cm2": {"La": 3.63, "Ra": 3.63}, "method": "Learned potentials made this structure. NEP89 quenched the two films, and PET-MAD relaxed them, and then, with every mass set to 25 u, melted the middle of the stack at 5000 K, held it at 3200 K for 4.5 ps, cooled it to 1400 K in 9 ps and then to 100 K, and relaxed it. r²SCAN at 500 eV (PAW, Γ point, dipole correction) then relaxed it for up to 12 steps, towards 0.12 eV/Å. Atoms tagged 0 stayed where the potentials put them, and those tagged 2 moved as one body. The undoped stacks' and crystalline oxides' values were calculated beforehand in the DFT code, with the same PAW files. A threshold shift is the vacuum step of a blank, which is the same stack with a layer of HfO₂, less this stack's.", "check_against_measurements": "This method missed its check: for six elements, differences between mean shifts were 0.32 V off, where 0.25 was allowed and predicting no change gives 0.44. That supports a large change's direction, and not its size. The other quantities are unchecked. No measured shift was compared for Ra.", "limits": "There is no silicon channel, gate metal or fixed charge, and the layer was put at the interface by hand. The potentials have no explicit long-range electrostatics. PET-MAD's energies favour large dipoles more than r²SCAN's do, so it probably exaggerates differences between layers. The slab's free faces can set its gap. The melt's height is fixed by an assumed volume for each oxide, which the added thickness mostly repeats.", "note": "This is one small glass. Its step scatters from glass to glass by 0.6 to 1.2 V, depending on the layer, so only the mean of many is a prediction. A state's shares are as the DFT code divides it among the atoms, and another division would give other shares.", "zero_of_the_shifts": "The blank only adds HfO₂ to HfO₂, which should shift nothing, yet its vacuum step lies 0.26 ± 0.05 V from that of the stack with no layer, for an unknown cause. So the zero of these shifts is unsure by about that much, and those from the blank were mostly more negative than the measured ones.", "threshold_shift_of_all_cells_V": {"mean": -1.103, "standard_error": 0.084, "cells": 127, "mean_from_the_stack_with_no_layer": -0.842}, "r2SCAN": {"vacuum_step_hafnia_less_silica_eV": -0.021, "slab_gap_eV": 4.232, "highest_filled_state_shares": {"O": 0.95, "Si": 0.0, "Hf": 0.04, "La": 0.0, "Ra": 0.0}, "lowest_empty_state_shares": {"O": 0.67, "Si": 0.16, "Hf": 0.04, "La": 0.08, "Ra": 0.05}, "threshold_shift_V": -1.906, "largest_force_left_eV_per_angstrom": 0.106, "dopants": {"La": {"effective_coordination_number": 4.93, "oxygen_bond_angstrom": 2.361, "share_of_its_oxygens_on_Si": 0.26, "share_of_its_oxygens_on_Hf": 0.79}, "Ra": {"effective_coordination_number": 6.84, "oxygen_bond_angstrom": 2.828, "share_of_its_oxygens_on_Si": 0.12, "share_of_its_oxygens_on_Hf": 0.92}}, "Si_O_Si_bridges": 45, "oxygens_on_one_Si": 6, "O_O_bonds": 0}, "structure_from_the_learned_potentials": {"cell_angstrom": [10.5, 10.5, 30.0], "elements": "O O O O Si O O Si Si Si O O Si O O O O Si Si O O O O O Si Si O Si O O O O O Si Si Si O Si Si Si Si O O O O O O Si O O O O O O O O O O Si Si Si O O Si O O Si O O O Si O O O O O Hf O O Hf O O O O Hf O O O O O O O Hf O Hf O Hf O O Hf O O Hf Hf Hf Hf O Hf Hf O O Hf O O Hf O O O O O O Hf Hf O Hf O O O O O Hf Hf Hf O O Hf O Hf O O Hf O O O La Ra La Ra O O O O O Ra O Ra La O O La O O", "tags": "101101000001100010010001011001010111111110001101100101011110111010010001211112222122122111112211122211121112211212122121211121121212222212211222111111111111111111", "positions_angstrom": [[2.716, 6.968, 10.108], [8.428, 9.501, 7.519], [1.3, 2.396, 9.706], [1.508, 6.134, 13.462], [6.46, 1.243, 6.042], [7.18, 7.102, 12.178], [7.334, 5.438, 5.759], [0.918, 10.482, 6.556], [5.293, 10.36, 8.287], [8.407, 6.592, 6.218], [3.147, 2.494, 6.125], [8.001, 8.015, 14.607], [6.601, 8.262, 11.195], [2.041, 4.934, 6.096], [6.105, 4.55, 8.009], [6.341, 0.931, 7.635], [5.321, 0.124, 9.868], [0.314, 2.493, 8.369], [7.405, 8.448, 8.214], [2.102, 1.033, 12.17], [0.814, 1.424, 7.279], [8.409, 8.034, 5.387], [5.873, 8.886, 7.826], [4.68, 5.207, 10.273], [0.693, 5.272, 6.963], [5.615, 0.139, 13.009], [5.499, 1.488, 12.077], [3.574, 0.929, 6.17], [9.287, 2.164, 8.762], [5.283, 2.75, 9.771], [3.861, 0.274, 7.646], [4.111, 10.074, 13.187], [2.281, 0.068, 5.658], [0.389, 9.455, 9.283], [2.669, 7.274, 13.472], [0.215, 5.672, 12.537], [7.879, 5.38, 14.059], [1.17, 6.64, 9.75], [9.027, 1.182, 10.037], [8.158, 6.841, 13.479], [2.524, 10.298, 13.189], [7.872, 6.982, 7.71], [10.147, 10.115, 5.608], [5.003, 0.852, 5.372], [6.501, 9.569, 12.149], [0.266, 7.97, 9.86], [0.218, 3.897, 7.628], [5.909, 1.49, 10.532], [1.771, 0.042, 14.56], [9.927, 5.966, 6.192], [1.153, 6.205, 8.191], [5.153, 7.79, 10.642], [7.592, 0.254, 5.382], [1.455, 10.322, 10.126], [3.555, 4.084, 8.136], [7.538, 1.46, 10.549], [3.506, 2.248, 15.13], [9.706, 6.947, 12.912], [1.164, 1.233, 10.87], [6.264, 4.364, 6.377], [4.093, 6.607, 10.845], [9.476, 10.199, 9.599], [0.6, 5.673, 10.935], [4.898, 4.13, 9.05], [10.069, 1.458, 11.3], [6.743, 2.852, 5.928], [3.355, 4.049, 6.51], [10.21, 4.275, 13.069], [0.94, 9.397, 7.76], [4.732, 4.597, 5.822], [8.635, 9.6, 5.909], [7.484, 8.468, 9.851], [4.582, 9.558, 22.812], [1.407, 10.093, 19.24], [7.234, 0.005, 17.003], [6.248, 3.246, 14.303], [0.391, 8.521, 18.397], [7.351, 0.812, 24.572], [2.053, 9.556, 22.606], [0.811, 2.558, 24.194], [7.35, 7.814, 24.584], [5.289, 8.632, 16.666], [7.35, 4.307, 24.578], [4.907, 4.312, 24.621], [5.625, 10.164, 18.198], [4.907, 7.806, 24.623], [4.586, 2.56, 22.807], [8.487, 4.265, 20.96], [0.48, 7.557, 20.25], [9.299, 5.711, 18.506], [6.031, 3.742, 19.546], [5.466, 3.646, 16.875], [6.056, 2.559, 24.201], [9.829, 9.558, 22.815], [9.019, 1.136, 17.113], [8.378, 2.401, 18.748], [7.325, 2.438, 20.414], [4.909, 0.811, 24.623], [7.302, 6.067, 22.623], [6.054, 9.558, 24.204], [3.585, 4.808, 20.375], [8.743, 0.936, 21.038], [5.319, 2.006, 15.591], [0.805, 6.059, 24.197], [4.252, 4.118, 18.479], [2.808, 9.599, 20.46], [3.939, 9.059, 18.805], [3.468, 7.808, 23.092], [6.05, 6.059, 24.204], [4.23, 5.988, 17.724], [3.404, 0.82, 20.969], [8.715, 7.81, 23.105], [1.888, 6.846, 18.308], [7.3, 9.56, 22.619], [9.543, 5.964, 20.388], [4.585, 6.06, 22.804], [10.163, 4.312, 24.625], [9.594, 0.205, 15.461], [2.104, 7.812, 24.57], [6.974, 8.599, 18.819], [9.831, 6.062, 22.811], [2.132, 6.198, 20.3], [8.07, 9.66, 20.232], [3.41, 7.692, 21.004], [3.471, 4.31, 23.089], [8.587, 2.85, 16.024], [4.577, 1.084, 17.344], [2.057, 2.561, 22.606], [2.57, 3.315, 17.988], [2.104, 4.305, 24.563], [7.474, 8.256, 16.661], [3.472, 0.809, 23.089], [8.718, 4.311, 23.104], [10.164, 0.81, 24.624], [9.833, 2.562, 22.811], [0.809, 9.556, 24.196], [0.702, 4.851, 20.415], [8.721, 0.81, 23.101], [2.104, 0.806, 24.56], [8.461, 7.744, 20.948], [3.478, 7.808, 17.129], [2.054, 6.065, 22.61], [10.162, 7.807, 24.628], [7.306, 2.564, 22.617], [0.025, 8.883, 14.873], [0.771, 2.176, 20.206], [8.353, 2.987, 13.75], [5.914, 6.594, 20.336], [1.714, 8.946, 16.843], [0.332, 1.92, 17.452], [6.468, 0.535, 19.882], [9.55, 8.062, 16.906], [9.381, 9.972, 18.777], [0.812, 4.718, 16.701], [3.822, 6.624, 12.484], [5.31, 5.497, 14.779], [2.268, 0.994, 16.701], [6.222, 0.537, 14.415], [6.958, 6.416, 16.787], [7.63, 4.349, 17.539], [3.13, 7.345, 15.027], [2.038, 8.685, 12.886]]}, "structure_after_r2SCAN": {"cell_angstrom": [10.5, 10.5, 30.0], "elements": "O O O O Si O O Si Si Si O O Si O O O O Si Si O O O O O Si Si O Si O O O O O Si Si Si O Si Si Si Si O O O O O O Si O O O O O O O O O O Si Si Si O O Si O O Si O O O Si O O O O O Hf O O Hf O O O O Hf O O O O O O O Hf O Hf O Hf O O Hf O O Hf Hf Hf Hf O Hf Hf O O Hf O O Hf O O O O O O Hf Hf O Hf O O O O O Hf Hf Hf O O Hf O Hf O O Hf O O O La Ra La Ra O O O O O Ra O Ra La O O La O O", "tags": "101101000001100010010001011001010111111110001101100101011110111010010001211112222122122111112211122211121112211212122121211121121212222212211222111111111111111111", "positions_angstrom": [[2.79, 7.078, 9.961], [8.428, 9.501, 7.519], [1.309, 2.424, 9.684], [1.499, 6.208, 13.461], [6.46, 1.243, 6.042], [7.177, 7.059, 12.124], [7.334, 5.438, 5.759], [0.918, 10.482, 6.556], [5.293, 10.36, 8.287], [8.407, 6.592, 6.218], [3.147, 2.494, 6.125], [8.081, 8.051, 14.457], [6.638, 8.249, 11.17], [2.041, 4.934, 6.096], [6.105, 4.55, 8.009], [6.341, 0.931, 7.635], [5.322, 0.132, 9.855], [0.314, 2.493, 8.369], [7.405, 8.448, 8.214], [2.193, 1.068, 12.084], [0.814, 1.424, 7.279], [8.409, 8.034, 5.387], [5.873, 8.886, 7.826], [4.685, 5.236, 10.225], [0.693, 5.272, 6.963], [5.645, 0.098, 12.957], [5.489, 1.464, 12.056], [3.574, 0.929, 6.17], [9.287, 2.164, 8.762], [5.29, 2.756, 9.767], [3.861, 0.274, 7.646], [4.157, 9.975, 13.034], [2.281, 0.068, 5.658], [0.388, 9.463, 9.287], [2.682, 7.324, 13.37], [0.286, 5.68, 12.472], [7.989, 5.397, 14.001], [1.238, 6.686, 9.725], [9.033, 1.182, 10.04], [8.228, 6.838, 13.382], [2.586, 10.297, 13.078], [7.872, 6.982, 7.71], [10.147, 10.115, 5.608], [5.003, 0.852, 5.372], [6.58, 9.573, 12.092], [0.282, 7.978, 9.856], [0.218, 3.897, 7.628], [5.91, 1.491, 10.53], [1.843, 0.064, 14.438], [9.927, 5.966, 6.192], [1.153, 6.205, 8.191], [5.197, 7.817, 10.576], [7.592, 0.254, 5.382], [1.454, 10.35, 10.095], [3.555, 4.084, 8.136], [7.541, 1.462, 10.529], [3.565, 2.272, 14.938], [9.733, 6.937, 12.72], [1.191, 1.262, 10.847], [6.264, 4.364, 6.377], [4.113, 6.658, 10.767], [9.473, 10.201, 9.595], [0.769, 5.676, 10.897], [4.898, 4.13, 9.05], [10.091, 1.46, 11.288], [6.743, 2.852, 5.928], [3.355, 4.049, 6.51], [10.312, 4.254, 12.937], [0.94, 9.397, 7.76], [4.732, 4.597, 5.822], [8.635, 9.6, 5.909], [7.53, 8.466, 9.831], [4.679, 9.645, 22.617], [1.487, 10.181, 19.038], [7.329, 0.056, 16.853], [6.33, 3.251, 14.071], [0.48, 8.58, 18.226], [7.448, 0.899, 24.377], [2.15, 9.643, 22.411], [0.908, 2.645, 23.999], [7.447, 7.901, 24.388], [5.373, 8.694, 16.489], [7.447, 4.394, 24.383], [5.004, 4.399, 24.425], [5.706, 10.235, 18.027], [5.004, 7.893, 24.428], [4.683, 2.647, 22.612], [8.582, 4.355, 20.762], [0.587, 7.648, 20.1], [9.416, 5.818, 18.322], [6.138, 3.806, 19.324], [5.555, 3.725, 16.659], [6.153, 2.646, 24.006], [9.926, 9.645, 22.62], [9.104, 1.192, 16.961], [8.487, 2.46, 18.584], [7.415, 2.507, 20.225], [5.006, 0.898, 24.428], [7.399, 6.154, 22.428], [6.151, 9.645, 24.009], [3.707, 4.923, 20.139], [8.821, 1.012, 20.857], [5.372, 2.085, 15.406], [0.902, 6.146, 24.002], [4.345, 4.176, 18.268], [2.878, 9.681, 20.263], [4.002, 9.161, 18.598], [3.565, 7.896, 22.897], [6.147, 6.146, 24.009], [4.25, 6.012, 17.438], [3.496, 0.887, 20.777], [8.812, 7.897, 22.91], [1.997, 6.956, 18.164], [7.397, 9.647, 22.424], [9.656, 6.037, 20.205], [4.682, 6.148, 22.609], [10.26, 4.399, 24.43], [9.628, 0.342, 15.225], [2.201, 7.899, 24.375], [7.04, 8.674, 18.666], [9.928, 6.149, 22.616], [2.24, 6.29, 20.127], [8.152, 9.731, 20.05], [3.521, 7.79, 20.815], [3.568, 4.397, 22.894], [8.663, 2.909, 15.904], [4.688, 1.172, 17.172], [2.154, 2.648, 22.411], [2.706, 3.277, 17.852], [2.201, 4.393, 24.368], [7.527, 8.32, 16.513], [3.57, 0.896, 22.894], [8.816, 4.398, 22.909], [10.261, 0.897, 24.428], [9.93, 2.649, 22.616], [0.906, 9.643, 24.001], [0.813, 4.939, 20.218], [8.818, 0.897, 22.906], [2.201, 0.894, 24.365], [8.569, 7.828, 20.762], [3.552, 7.87, 16.953], [2.152, 6.152, 22.415], [10.259, 7.894, 24.432], [7.403, 2.652, 22.422], [0.047, 8.971, 14.739], [0.799, 2.262, 20.02], [8.45, 2.984, 13.649], [6.013, 6.621, 20.148], [1.763, 9.0, 16.66], [0.422, 1.971, 17.256], [6.546, 0.622, 19.7], [9.607, 8.181, 16.745], [9.466, 10.049, 18.612], [0.88, 4.638, 16.611], [3.794, 6.632, 12.374], [5.381, 5.576, 14.655], [2.37, 1.038, 16.592], [6.221, 0.484, 14.366], [7.022, 6.492, 16.677], [7.717, 4.434, 17.387], [3.234, 7.441, 14.871], [2.035, 8.711, 12.738]]}, "run_times": ["melt and quench of 2 cells with the learned potential PET-MAD, 64 runs (162 atoms): 2,928 to 5,736 s each on 4 vCPUs (AMD EPYC, Intel Xeon).", "r²SCAN relaxation, 128 runs (162 atoms): 255 to 2,929 s each on 16 vCPUs (AMD EPYC, Intel Xeon).", "HSE06 single point, 4 runs (162 atoms): 498 to 577 s each on 16 vCPUs (AMD EPYC)."]}